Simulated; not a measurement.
{"material": "amorphous Ge₂₂Si₉Sb₅Te₆₄", "family": "selector and phase-change alloys", "design": {"base": "Te", "second": "Si", "second_percent": 9, "third": "Sb", "third_percent": 5, "fourth": "Ge", "fourth_percent": 22}, "nominal_atomic_percent": {"Ge": 22.0, "Sb": 5.0, "Si": 9.0, "Te": 64.0}, "method": "One cell of this glass, which learned potentials quenched from the melt and DFT then relaxed. One cell's values scatter about the glass's. The melts were cooled under a load, which was chosen to bring six trial glasses near their measured densities. So fast a quench leaves more disorder than a real glass has, and the composition may really crystallise or unmix. VASP then calculated the cells in r²SCAN+rVV10 at one k-point, without spin. A cell counts as relaxed if no force is over 0.15 eV/Å. A learned potential proposes how the ions follow a strain or a field, and directions in which it slides are pinned. That can leave one cell's modulus a fifth too high. The moduli are Voigt's averages, an upper bound. Neighbours are counted within 0.4 Å of the sum of their covalent radii but not across four-membered rings, and their means are over the atoms. The mean bond length averages each kind of bond's median. The formation energy is from the elements' crystals and molecules, whose runs had their own cutoff and k-meshes, with no correction. The electrons' responses are plain r²SCAN's. The spectrum is of independent electrons on a finer mesh, with the empty bands raised by HSE06's shift. Tauc's line is fitted where α is 100,000 to 400,000 per cm. The index is at 1550 nm, from that spectrum alone. The index leaves out the defects' absorption, below the Tauc gap or under 0.25 eV in r²SCAN. A nearly gapless cell's index can be a fifth from the others'.", "check_against_measurements": {"summary": "Against measurements on chalcogenide films and glasses, this method's mean error, and its root-mean-square error in a change, were: density 3% low and 4% (32 cases, and 1 with no value); Young's modulus 14% low and 20% (32 cases); index 7% high and 11% (18 cases); dielectric constant κ 4% high and 24% (8 cases, and 2 with no value); Tauc gap 22% low and 29% (27 cases). Over amorphous materials of all sorts, they were 1% high and 2% for 50 bond lengths, and 1% high and 13% for 53 coordination numbers. Between like materials the Tauc gap did no better than predicting no change. There were too few cases to judge dielectric constant κ. No formation energy or thermal conductivity was compared.", "properties": {"density": {"bar": "met", "least_change_taken_as_resolved": "10%"}, "Young's modulus": {"bar": "missed, with an error in a change of 20%, against a bar of 13% and 44% for predicting no change", "least_change_taken_as_resolved": "22%"}, "refractive index": {"bar": "missed, with an error in a change of 11%, against a bar of 3.5% and 22% for predicting no change", "least_change_taken_as_resolved": "13%"}, "mean bond length": {"bar": "missed, with an error in a change of 2.7% among films, against a bar of 2% and 22% for predicting no change", "least_change_taken_as_resolved": "4%"}, "mean coordination number": {"bar": "missed, with an error in a change of 13% (15% among films), against a bar of 10% and 69% for predicting no change", "least_change_taken_as_resolved": "17%"}}, "failed": {"Tauc gap, between like materials": "an error in a change of 29%, against a bar of 9% and 24% for predicting no change"}}, "atoms_in_the_cell": {"Ge": 22, "Sb": 6, "Si": 9, "Te": 65}, "density_g_per_cm3": 5.204, "youngs_modulus_gpa": 19.545, "mean_coordination": 2.647, "mean_bond_length_angstrom": 2.685, "formation_energy_ev_per_atom": 0.047, "static_dielectric_constant": 27.846, "refractive_index": 4.228, "tauc_gap_ev": 0.583, "bulk_modulus_gpa": 16.723, "shear_modulus_gpa": 7.487, "electronic_dielectric_constant": 13.94, "hse06_gap_between_levels_at_gamma_ev": 0.857, "failures": [], "structure_from_the_learned_potential": {"cubic_cell_side_angstrom": 15.045, "positions_angstrom": {"Ge": [[1.789, 0.123, 13.162], [10.825, 3.352, 9.599], [6.719, 7.411, 8.858], [9.419, 10.149, 6.865], [10.122, 6.258, 7.542], [5.499, 8.807, 5.664], [11.805, 14.042, 7.259], [9.526, 13.36, 4.524], [13.66, 1.998, 11.152], [1.338, 12.21, 9.587], [12.024, 8.175, 5.101], [5.696, 2.313, 11.387], [3.972, 5.335, 9.165], [4.101, 3.036, 13.458], [8.739, 4.008, 10.96], [14.58, 14.251, 7.24], [0.375, 4.65, 13.348], [12.813, 14.228, 3.272], [9.042, 11.809, 1.815], [11.281, 3.549, 13.421], [8.573, 11.757, 13.192], [12.067, 12.045, 14.488]], "Sb": [[7.427, 8.379, 14.619], [12.985, 4.31, 5.559], [0.83, 12.624, 13.645], [1.204, 1.136, 10.631], [8.105, 13.973, 8.844], [6.343, 5.276, 1.887]], "Si": [[4.744, 13.653, 11.609], [1.359, 7.995, 14.651], [7.863, 3.11, 14.367], [4.519, 2.752, 4.468], [2.576, 11.429, 6.082], [1.208, 2.64, 5.773], [1.071, 1.302, 3.845], [13.504, 8.615, 13.62], [1.403, 8.436, 7.852]], "Te": [[4.108, 5.078, 3.654], [0.433, 8.147, 5.532], [12.841, 1.384, 13.558], [6.395, 12.417, 7.197], [2.544, 11.711, 0.687], [0.252, 14.055, 4.449], [7.529, 9.863, 8.734], [14.427, 13.672, 10.398], [12.981, 5.074, 14.886], [11.041, 10.308, 1.117], [9.089, 6.64, 9.905], [6.879, 12.285, 11.234], [14.461, 2.101, 2.067], [5.739, 6.26, 6.716], [5.969, 2.482, 0.788], [6.994, 11.434, 0.216], [9.922, 3.082, 0.668], [5.161, 14.327, 5.47], [3.504, 2.576, 6.774], [10.056, 3.719, 7.029], [9.094, 7.591, 1.63], [6.731, 3.501, 9.265], [3.48, 9.384, 14.596], [2.448, 13.515, 7.579], [9.245, 7.763, 5.601], [4.379, 14.862, 13.76], [0.391, 7.537, 12.337], [9.223, 9.313, 12.522], [3.125, 11.679, 11.426], [6.95, 2.074, 4.574], [13.912, 13.477, 0.553], [14.62, 1.909, 7.528], [10.324, 13.678, 13.407], [7.34, 5.389, 13.203], [3.587, 9.727, 7.718], [1.345, 6.176, 8.795], [2.452, 3.796, 11.214], [11.863, 12.271, 5.039], [12.931, 10.717, 12.388], [3.597, 8.75, 3.735], [4.443, 5.762, 14.139], [10.619, 12.481, 9.181], [9.655, 14.339, 2.083], [8.051, 1.439, 12.449], [15.033, 10.029, 9.22], [12.078, 6.003, 3.529], [11.488, 7.143, 13.703], [14.498, 9.048, 0.864], [1.81, 5.666, 0.482], [4.285, 11.833, 4.279], [7.95, 11.291, 4.112], [9.46, 0.204, 6.392], [1.533, 2.198, 14.769], [0.635, 4.836, 4.752], [12.596, 7.069, 7.592], [11.535, 9.73, 8.455], [8.225, 4.45, 3.924], [4.939, 7.393, 10.692], [4.794, 0.329, 9.795], [12.261, 1.955, 3.93], [0.325, 10.866, 5.062], [3.414, 0.997, 2.958], [13.105, 4.487, 10.391], [11.633, 0.873, 9.755], [6.307, 8.335, 2.756]]}}, "structure_relaxed_by_dft": {"cubic_cell_side_angstrom": 15.14, "positions_angstrom": {"Ge": [[1.688, 0.162, 13.235], [11.067, 3.423, 9.705], [6.634, 7.394, 8.992], [9.449, 10.211, 7.087], [10.191, 6.303, 7.545], [5.47, 8.904, 5.827], [11.801, 14.125, 7.605], [9.672, 13.378, 4.63], [13.813, 1.845, 11.156], [1.264, 12.339, 9.602], [11.916, 8.295, 5.029], [5.851, 2.314, 11.407], [3.883, 5.237, 9.17], [4.057, 3.205, 13.403], [8.883, 4.248, 10.678], [14.762, 14.254, 7.078], [0.549, 4.774, 13.6], [12.945, 14.369, 3.35], [9.077, 11.805, 1.922], [11.424, 3.286, 13.454], [8.583, 11.997, 13.313], [12.102, 12.15, 14.683]], "Sb": [[7.402, 8.616, 14.772], [13.133, 4.404, 5.516], [0.776, 12.729, 13.801], [1.221, 0.976, 10.593], [7.994, 14.154, 9.002], [6.482, 5.456, 1.872]], "Si": [[4.722, 13.864, 11.648], [1.414, 8.154, 14.865], [8.048, 2.776, 14.313], [4.592, 2.827, 4.457], [2.63, 11.521, 6.1], [1.249, 2.627, 5.746], [1.169, 1.334, 3.769], [13.607, 8.679, 13.738], [1.447, 8.505, 7.951]], "Te": [[4.207, 5.135, 3.636], [0.45, 8.214, 5.642], [13.135, 1.211, 13.609], [6.374, 12.57, 7.303], [2.438, 11.871, 0.791], [0.365, 14.153, 4.277], [7.366, 9.867, 8.808], [14.31, 13.646, 10.326], [13.068, 5.016, 14.831], [11.073, 10.349, 1.152], [9.134, 6.789, 9.926], [6.794, 12.35, 11.35], [14.595, 2.196, 2.056], [5.658, 6.301, 6.816], [5.996, 2.751, 0.608], [6.98, 11.473, 0.293], [10.066, 2.725, 0.603], [5.198, 14.44, 5.541], [3.546, 2.68, 6.767], [10.157, 3.724, 7.191], [9.137, 7.602, 1.543], [7.102, 3.135, 9.161], [3.495, 9.594, 14.768], [2.426, 13.652, 7.559], [9.185, 7.809, 5.695], [4.312, 15.09, 13.783], [0.511, 7.686, 12.53], [9.229, 9.539, 12.7], [3.08, 11.912, 11.487], [7.014, 2.125, 4.502], [14.01, 13.501, 0.686], [14.75, 1.815, 7.48], [10.417, 13.883, 13.614], [7.898, 4.968, 12.984], [3.615, 9.855, 7.805], [1.367, 6.23, 8.894], [2.19, 3.654, 11.135], [12.065, 12.461, 5.146], [12.993, 10.827, 12.585], [3.658, 8.919, 3.782], [4.044, 6.084, 13.83], [10.359, 12.51, 9.33], [9.656, 14.345, 2.16], [7.918, 0.952, 12.574], [0.02, 10.083, 9.305], [12.232, 6.122, 3.494], [11.657, 7.106, 13.612], [14.536, 9.055, 0.931], [2.033, 5.881, 0.693], [4.383, 11.904, 4.315], [8.127, 11.246, 4.285], [9.489, 0.125, 6.51], [1.643, 2.286, 14.864], [0.647, 4.837, 4.709], [12.632, 7.292, 7.547], [11.537, 9.653, 8.729], [8.234, 4.545, 3.907], [4.886, 7.211, 10.886], [4.74, 0.401, 9.802], [12.445, 2.016, 3.971], [0.347, 10.903, 5.175], [3.534, 1.05, 2.939], [13.352, 4.41, 10.484], [11.539, 0.893, 10.004], [6.361, 8.51, 2.77]]}}, "run_times": ["melt and quench on a learned NEP in LAMMPS, and an anneal on PET-MAD-S 1.6, 6 runs (98 to 102 atoms): 970 to 1,013 s each on 4 vCPUs (AMD EPYC).", "r²SCAN+rVV10 relaxation in VASP, 6 runs (98 to 102 atoms): 536 to 1,387 s each on 16 vCPUs (AMD EPYC).", "r²SCAN response to a field in VASP, 4 runs (98 to 102 atoms): 1,825 to 3,833 s each on 16 vCPUs (AMD EPYC, Intel Xeon).", "r²SCAN+rVV10 force constants in VASP, 4 runs (98 to 102 atoms): 504 to 871 s each on 16 vCPUs (AMD EPYC, Intel Xeon).", "r²SCAN+rVV10 elastic constants in VASP, 6 runs (98 to 102 atoms): 1,169 to 2,777 s each on 16 vCPUs (AMD EPYC).", "HSE06 levels in VASP, 4 runs (98 to 102 atoms): 219 to 332 s each on 16 vCPUs (AMD EPYC, Intel Xeon).", "r²SCAN optical spectrum in VASP, 4 runs (98 to 102 atoms): 504 to 813 s each on 16 vCPUs (AMD EPYC, Intel Xeon)."]}